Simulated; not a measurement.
{"formula": "UBr2Cl2", "space_group": "C2/m", "property": "orbital make-up of the electronic states", "method": {"name": "r²SCAN+rVV10, with Löwdin's projections of the states", "program": "our DFT code", "known_error": "In our tests on 61 crystals, our DFT code and VASP agreed within 0.05 eV on a centre and 1 point on a share nine times in ten, but another choice of orbitals often changes a share by 10 to 60% of itself, and typically moves a centre by 0.1 eV, or by 0.3 for an early metal's d and 0.7 for a metal's p."}, "notes": ["Our DFT code projects the states on free atoms' orbitals, made orthogonal by Löwdin's method, and our own script averages over energy, so counts and shares are approximate.", "A shell's centre is the mean energy of the middle 80% of its filled states, over all its element's atoms, and its marks are the means around their 10% and 90% points. Its count includes its share of the bonds, so a formally empty shell has one too.", "Energies are from the valence-band top, and states are counted down to −12 eV, or −17 for U 6d, Br 4p and Cl 3p. A shell may have gaps between its marks, so its centre is a mean and needn't be a level. Weight in a distant band can pull a mark far out, and the centre too.", "In reality the 5f states of U are much changed by spin–orbit coupling and by correlation, which are left out, so their figures are only a rough guide.", "The shares of the highest filled and the lowest empty state are means over any states that are degenerate with them. Those within 0.3 eV can differ, since a flatter band nearby can outweigh that state.", "The rest of the states lies in shells that aren't named, such as most elements' outer s, or in no orbital, as between the atoms. Most metals' empty p shells aren't projected on, so their neighbours' counts and shares take in part of that weight.", "The d shell of U is wide enough to take in part of the neighbours' states, so its weight in the filled states can be too high.", "These states are calculated without spin–orbit coupling, which would split Br 4p.", "The remaining notes are on the crystal's structure and ground state.", "A partly filled 5f shell has several states in r²SCAN, and a calculation can end in one that is up to 0.1 eV per atom above the lowest, with another gap and another ranking of the magnetic orders.", "The ground state's moments on uranium are the spins alone, without the orbital moments that spin–orbit coupling brings. The real moments on uranium, and their order, may be quite different, or they may vanish.", "r²SCAN puts the filled 5f levels of uranium too high and the empty ones too low, so the real gap may be much wider than r²SCAN's, as it was by 1.5 to 2 eV in our tests of three dioxides.", "With spin–orbit coupling a gap in r²SCAN+rVV10 is usually too narrow, so it needn't be nearer the real one than the gap without.", "r²SCAN+rVV10 can choose the wrong magnetic order, or give one to a crystal that really has none."], "caution": "The crystal's structure or ground state is in some doubt; see the notes after the results.", "structure": {"cell": {"a": 10.809, "b": 8.36, "c": 6.999, "beta": 93.23}, "sites": [["U", "4i", 0.2012, 0, 0.4342], ["Br", "4i", 0.0576, 0, 0.7558], ["Br", "4i", 0.3397, 0, 0.1336], ["Cl", "8j", 0.1387, 0.3077, 0.3504]], "relaxed_in": "r²SCAN+rVV10", "starting_structure": "a calculated one, made by putting other elements into a structure from the Materials Project or the Crystallography Open Database and relaxing it with the learned potential PET-OMat"}, "values": {"filled_shells": {"U 6d": {"electrons_per_atom": 2.2, "centre_eV": null, "lower_mark_eV": null, "upper_mark_eV": -2.1}, "U 5f": {"electrons_per_atom": 2.8, "centre_eV": -0.76, "lower_mark_eV": -2.9, "upper_mark_eV": -0.1}, "Br 4p": {"electrons_per_atom": 5.2, "centre_eV": -2.31, "lower_mark_eV": -3.8, "upper_mark_eV": -1.6}, "Cl 3p": {"electrons_per_atom": 5.2, "centre_eV": -3.33, "lower_mark_eV": -4.6, "upper_mark_eV": -2.0}}, "shares_within_0.3_eV_of_the_valence_band_top_percent": {"U 5f": 92, "Cl 3p": 4, "Br 4p": 2, "U 6d": 1, "the rest": 1}, "shares_within_0.3_eV_of_the_conduction_band_bottom_percent": {"U 5f": 86, "Br 4p": 8, "Cl 3p": 3, "U 6d": 2, "the rest": 1}, "shares_of_the_highest_filled_state_percent": {"U 5f": 89, "Cl 3p": 7, "Br 4p": 3, "U 6d": 1, "the rest": 1}, "shares_of_the_lowest_empty_state_percent": {"U 5f": 85, "Br 4p": 12, "the rest": 2}}, "ground_state": {"method": "r²SCAN+rVV10", "program": "our DFT code", "energy_above_hull_meV_per_atom": 6, "magnetic_order": "antiferromagnetic", "kind_of_order_is_decided_in_this_method": false}, "notes_on_the_results": {"notes": ["Part of U 6d lies far down, among the s bands, which pull its lower mark down to −15.1 eV, and can pull its centre too, which comes out at −5.37 eV, so neither is given as a value.", "The remaining notes are on the crystal's structure and ground state.", "The magnetic order is undecided, since the lowest states are too close to rank with confidence.", "The gap depends on the order: in r²SCAN+rVV10 and on the same k-points, another state, with a net moment of 2.0 μB per formula unit, has a gap that is 0.07 eV narrower."]}, "run_times": {"this_property": ["Our DFT code, r²SCAN+rVV10 single point with density of states (20 atoms, 75 k-points, 324-point k-mesh for the density of states, spin-polarised): 98 s on 16 vCPUs (AMD EPYC)."]}}